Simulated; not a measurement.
{"formula": "TeO2", "space_group": "P2_12_12_1", "property": "dielectric response", "method": {"name": "r²SCAN perturbation theory, at 0 K", "program": "dft", "known_error": "In our tests against measurements, in r²SCAN, electronic permittivities of main-group and closed-shell compounds were typically 4% too high (65 crystals), and static ones under 20 were 4% off (85, mostly measured at room temperature)."}, "notes": ["The indices and the reflectance, at normal incidence, hold well below the gap and above the vibrations, and the polarisability is by Clausius and Mossotti's relation. A single permittivity is a mean over directions, and the single index and the reflectance follow from the mean electronic permittivity. The principal indices are listed lowest first, and the birefringence is their spread.", "Tensors have x along a and y in the plane of a and b, and a Born tensor is that of the atom at its site's listed position, with a row for each direction of the field. An element's sites are numbered in the structure's order.", "The listed frequencies are harmonic, at Γ and transverse, with each degenerate set given once. Stability away from Γ wasn't calculated.", "The static permittivity is for a cell that keeps its shape, so it leaves out any part from a piezoelectric strain.", "The values leave out spin–orbit coupling.", "The remaining notes are on the crystal's structure and ground state.", "The gap in r²SCAN is typically 20 to 30% too narrow, by our tests.", "With spin–orbit coupling a gap in r²SCAN is usually too narrow, so it needn't be nearer the real one than the gap without."], "values": {"static_permittivity": 15.2, "electronic_permittivity": 4.56, "ionic_permittivity": 10.6, "refractive_index": 2.14, "principal_refractive_indices": [2.092, 2.108, 2.206], "birefringence": 0.114, "reflectance_below_the_gap": 0.131, "electronic_polarisability_Å3_per_formula_unit": 6.16, "static_permittivity_tensor": [[10.7, 0, 0], [0, 12.7, 0], [0, 0, 22.1]], "electronic_permittivity_tensor": [[4.44, 0, 0], [0, 4.38, 0], [0, 0, 4.87]], "born_charges_e": [{"site": "Te", "mean": 4.48, "tensor": [[4.29, 1.13, 0.69], [1.11, 4.26, 0.53], [0.15, 1.56, 4.9]]}, {"site": "O1", "mean": -2.22, "tensor": [[-1.32, 0.2, -0.15], [0.73, -2.42, 1.35], [-0.62, 1.48, -2.94]]}, {"site": "O2", "mean": -2.26, "tensor": [[-2.97, -0.96, -0.76], [-0.21, -1.84, -0.5], [-1.02, -1.6, -1.96]]}], "infrared_active_frequencies_cm-1": [82, 87, 132, 148, 151, 165, 187, 212, 213, 288, 297, 307, 311, 313, 361, 415, 425, 489, 615, 652, 685, 740, 786, 812], "permittivity_that_each_adds": [3.18, 0.16, 0.37, 0.03, 0.01, 0.17, 1.16, 0.35, 0.07, 0.03, 0.99, 0.67, 0.3, 0.24, 0.13, 0.95, 0.37, 0.34, 0.46, 0.38, 0.2, 0.04, 0.03, 0.0], "other_optical_frequencies_cm-1": [54, 108, 158, 183, 215, 312, 417, 606, 673], "highest_polar_longitudinal_frequency_cm-1": 818}, "measured": ["Measured on TeO2 (alpha, tetragonal paratellurite, P41212): electronic permittivity 5.38 (single crystal, along c, 300 K, FT-IR reflectance).", "Measured on TeO2 (P43212): highest zone-centre phonon 786 cm⁻¹ (single crystal, 85 K, Raman scattering).", "Measured on TeO2 (P41212): highest zone-centre phonon 786 cm⁻¹ (at 85 K, by Raman scattering, on a single crystal).", "Measured on TeO2 (alpha-TeO2 tetragonal, P41212): highest zone-centre phonon 784 cm⁻¹ (single crystal, polarized Raman).", "Measured on TeO2 (paratellurite, P41212): refractive index 2.41 (single crystal).", "Measured on TeO2 (phase not stated): refractive index 2.26 (single crystal, at 630 nm, anomalous Bragg diffraction geometry).", "Measured on TeO2 (tellurite, Pbca): size of the birefringence 0.35 (single crystal, at 671 nm).", "Measured on TeO2 (P41212): static permittivity 23.4 (single crystal, 298 K)."], "structure": {"cell": {"a": 4.433, "b": 4.884, "c": 8.785}, "sites": [["Te", "4a", 0.1186, 0.0322, 0.3975], ["O", "4a", 0.1709, 0.2465, 0.2246], ["O", "4a", 0.2253, 0.3572, 0.5397]], "relaxed_in": "r²SCAN", "starting_structure": "a measured one from the Crystallography Open Database"}, "ground_state": {"method": "r²SCAN", "program": "dft", "energy_above_hull_meV_per_atom": 0, "magnetic_order": "none"}, "notes_on_the_results": {"notes": ["Of the 10.6 that the ions add to the mean permittivity, 3.18 comes from the vibration at 82 cm⁻¹ (kinetic energy 69% Te and 31% O), 1.16 from that at 187 cm⁻¹ (81% Te and 19% O) and 0.99 from that at 297 cm⁻¹ (86% O and 14% Te). The polar vibrations' mean frequency, weighted by what each adds and taken over inverse squares, is 132 cm⁻¹.", "The lowest optical vibration's kinetic energy is 83% Te and 17% O, and the highest one's 91% O."]}, "run_times": {"this_property": ["r²SCAN DFPT Γ-point phonons, permittivity and Born charges with their ground state (12 atoms, 48 k-points, 192-point k-mesh for the field's response in a reduced basis): 3.4 min on 16 vCPUs (Intel Xeon)."]}}